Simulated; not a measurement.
{"formula": "Nb2RhSi2", "space_group": "P4/mbm", "property": "optical response and colour of a metal", "method": {"name": "r²SCAN", "program": "dft", "known_error": "In our tests on 21 metals, its reflectance near 633 nm missed the measured one by 4 percentage points in the median, but by 19 to 28 in copper, TiN and AuAl₂, and in an earlier test by 38 in VN."}, "notes": ["The spectrum is that of independent particles, without local fields or spin–orbit coupling. The free electrons' damping isn't calculated, but taken as 0.1 eV. The transitions between bands are smeared by 0.1 eV, and their lifetimes, which would smooth peaks and dips, are left out.", "A reflectance is a flat surface's at normal incidence, and the colour is that of its mirror reflection in daylight. They and ε are means over polarisations. The film is free-standing and has that mean ε, and the sunlight is AM1.5G. The sphere is far smaller than the wavelength, and a value for a range is a mean over photon energy.", "The lowest plasmon is taken as the first energy at which ε₁ rises through zero with an ε₂ under 2, or under 5 if that zero is sharp. The strongest peak of energy loss can lie far higher. Over 8 eV ε₁ often grazes zero, so the plasmon can be many eV wide, and another zero could have counted. Its energy hasn't been tested against measurement."], "values": {"unscreened_plasma_energy_of_free_electrons_eV": 2.9, "polarisation_of_plasmon_and_onset": "none, as they are those of the mean ε", "lowest_plasmon_eV": 20.69, "interband_onset_eV": null, "reflectance_percent": {"450 nm": 50, "550 nm": 53, "633 nm": 56, "650 nm": 56}, "permittivity_at_633_nm": {"ε1": 4.5, "ε2": 27}, "interband_ε2": {"0.5 eV": 42, "0.75 eV": 48, "1 eV": 30, "1.25 eV": 33, "1.5 eV": 28, "2 eV": 26, "3 eV": 17, "5 eV": 9.4}, "colour_CIELAB": {"L*": 78, "a*": 1, "b*": 4, "C*": 4}, "sunlight_absorbed_by_an_opaque_piece_percent": 44, "daylight_through_a_10_nm_film_percent": 20, "width_of_hyperbolic_range_eV": 0.0, "absorption_of_a_small_sphere_in_water_um2_per_um3": {"400 to 700 nm": 12, "700 to 1350 nm": 3.9}, "mean_interband_ε2_from_800_to_2500_nm": 36}, "structure": {"cell": {"a": 6.279, "c": 3.782}, "sites": [["Nb", "4g", 0.1703, 0.6703, 0], ["Rh", "2b", 0, 0, 0.5], ["Si", "4h", 0.3671, 0.8671, 0.5]], "relaxed_in": "r²SCAN", "starting_structure": "a calculated one from the Alexandria database"}, "ground_state": {"method": "r²SCAN", "program": "dft", "energy_above_hull_meV_per_atom": 94, "magnetic_order": "none"}, "notes_on_the_results": {"notes": ["The mean ε₁ first rises through zero at 0.40 eV, but with an ε₂ of 58 that is too damped to count as a plasmon. The lowest zero that is sharp, or has little loss, is the plasmon at 20.69 eV.", "The mean ε₂ of the transitions between bands is already over 1 at 0.3 eV, the lowest energy that is looked at, so no onset is given. A clear window, in which it stays under 1 just above the plasmon, is looked for only where the plasmon lies under 5 eV.", "At 633 nm, depending on the polarisation, it reflects 58% across c and 51% along c, a contrast of 7 points.", "The absorption of a small sphere of it in water has no strong, clear peak between 0.5 and 5 eV, but rises to 45 μm² per μm³ by 5 eV. The sphere's plasmon needs ε₁ near −3.5 and a small ε₂.", "From 3.00 eV to 3.76 eV, ε₁ is negative for one polarisation and positive for another, and that is the widest of several such stretches. But to count as hyperbolic it has to be larger in size than ε₂ in both, and no such range is 0.05 eV wide. Within that stretch it comes nearest at 3.56 eV, where ε is −2.2 + 13i across c and 4.7 + 15i along c."]}, "run_times": {"this_property": ["r²SCAN single point with independent-particle optics (10 atoms, 384 k-points, 96-point k-mesh for the optics, 128 bands, k·p interpolation between the k-points): 86 s on 4 vCPUs (Intel Xeon)."]}}